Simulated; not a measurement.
{"formula": "CuInTeS", "space_group": "I2_12_12_1", "property": "second-order optical susceptibility", "method": {"name": "r²SCAN perturbation theory to third order, for the electrons at low frequency with the ions held, on the structure from r²SCAN+rVV10", "program": "The DFT code, with our own scripts for the figures over directions", "known_error": "The error of these figures isn't known, since our tests against measurement counted no such run."}, "notes": ["The response has local fields but no excitons, and keeps r²SCAN's own gap, which is about 0.2 eV on its k-mesh, though a mesh can miss the band edges.", "Copper's filled 3d levels lie too high in r²SCAN, which often makes the gap far too narrow, so the electrons' response may be several times too large.", "A direction in square brackets is a lattice vector's.", "If spin–orbit coupling, which this response leaves out, makes the real gap narrower than r²SCAN's is without it, the electrons' response is probably larger, and if it closes or inverts the gap these values don't hold.", "The remaining notes are on the crystal's structure and ground state.", "The ground state's two gaps alone don't show whether spin–orbit coupling has inverted the bands.", "r²SCAN+rVV10 puts Cu's and Ag's filled d levels too high, so such a compound's gap is typically 0.6 to 1.1 eV too narrow, and can close."], "caution": "Some of these results are doubtful; see the notes after them.", "structure": {"cell": {"a": 5.834, "b": 5.889, "c": 11.711}, "sites": [["Cu", "4c", 0, 0.25, 0.1512], ["In", "4c", 0, 0.25, 0.6344], ["Te", "4b", 0.25, 0.4557, 0], ["S", "4a", 0.2295, 0, 0.25]], "relaxed_in": "r²SCAN+rVV10", "starting_structure": "a calculated one, made by putting other elements into a structure from the Materials Project or the Crystallography Open Database and relaxing it with the learned potential PET-OMat"}, "values": {"powder_d_pm_per_V": null, "largest_d_with_pump_and_harmonic_polarised_alike_pm_per_V": null}, "ground_state": {"method": "r²SCAN+rVV10", "program": "dft", "energy_above_hull_meV_per_atom": 47, "magnetic_order": "none"}, "notes_on_the_results": {"notes": ["This run failed a check, so its figures are only in these notes, as calculated, and aren't given as values. In r²SCAN+rVV10 the gap is only 0.21 eV, under our limit of 0.3 eV, below which a response of third order may be far off. In r²SCAN+rVV10 the least direct gap is only 0.21 eV, under our limit of 0.7 eV, below which a response of third order depends strongly on the gap, and may not be converged.", "d = χ⁽²⁾/2 in pm/V, with x, y and z along a, b and c: d₁₄ = −75.3, and symmetry gives the rest.", "Kurtz and Perry's root mean square over orientations, as for a powder, is 63.6 pm/V. With the pump and its harmonic polarised alike, d reaches 86.9 pm/V, along [221].", "The electrons' refractive index at low frequency is 3.407 for light polarised along a, 3.414 along b and 3.297 along c. Miller's ratio, the powder's d over the cube of the mean susceptibility of 10.4, is 0.057 pm/V. The run bounds its own numerical error at 0.05 pm/V in an entry of d."]}, "run_times": {"this_property": ["r²SCAN DFPT Raman tensors and χ⁽²⁾ with their ground state (8 atoms, 4×4×4 k-mesh, 8×8×8 k-mesh for the density and further k-points of its own for the field's response): 37 min on 16 vCPUs (AMD EPYC)."]}}